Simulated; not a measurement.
{"material": "amorphous SiO₂/largely crystalline HfO₂ with an oxide layer of 75% Sc and 25% Al", "family": "dipole layers between amorphous silica and largely crystalline hafnia", "design": {"dopant": "Sc", "codopant": "Al", "share": 25}, "added_cations_1e14_per_cm2": {"Al": 1.81, "Sc": 5.44}, "method": "Learned potentials made this structure. NEP89 quenched the two films, and PET-MAD relaxed them, and then, with every mass set to 25 u, melted the middle of the stack at 5000 K, held it at 3200 K for 4.5 ps, cooled it to 1400 K in 9 ps and then to 100 K, and relaxed it. r²SCAN at 500 eV (PAW, Γ point, dipole correction) then relaxed it for up to 12 steps, towards 0.12 eV/Å. Atoms tagged 0 stayed where the potentials put them, and those tagged 2 moved as one body. The undoped stacks' and crystalline oxides' values were calculated beforehand in the DFT code, with the same PAW files. A threshold shift is the vacuum step of a blank, which is the same stack with a layer of HfO₂, less this stack's.", "check_against_measurements": "This method missed its check: for six elements, differences between mean shifts were 0.32 V off, where 0.25 was allowed and predicting no change gives 0.44. That supports a large change's direction, and not its size. The other quantities are unchecked. Measured with Al alone, in other stacks: +40 mV for each 10¹⁴/cm² (Suarez-Segovia et al., IEEE Electron Device Letters), and +0.12 V for 0.56 nm of its oxide (Zheng et al., IEEE Transactions on Electron Devices, 2022). Measured with Sc alone, in other stacks: −0.05 V for a whole film of its oxide, with fixed charge taken out (Adachi et al., ECS Transactions 11(4), 157, 2007).", "limits": "There is no silicon channel, gate metal or fixed charge, and the layer was put at the interface by hand. The potentials have no explicit long-range electrostatics. PET-MAD's energies favour large dipoles more than r²SCAN's do, so it probably exaggerates differences between layers. The slab's free faces can set its gap. The melt's height is fixed by an assumed volume for each oxide, which the added thickness mostly repeats.", "note": "This is one small glass. Its step scatters from glass to glass by 0.6 to 1.2 V, depending on the layer, so only the mean of many is a prediction. A state's shares are as the DFT code divides it among the atoms, and another division would give other shares.", "zero_of_the_shifts": "The blank only adds HfO₂ to HfO₂, which should shift nothing, yet its vacuum step lies 0.26 ± 0.05 V from that of the stack with no layer, for an unknown cause. So the zero of these shifts is unsure by about that much, and those from the blank were mostly more negative than the measured ones. This layer's mean shift is negative from the blank and positive from the stack with no layer, so the calculation doesn't show which way it moves a threshold.", "threshold_shift_of_all_cells_V": {"mean": -0.063, "standard_error": 0.067, "cells": 127, "mean_from_the_stack_with_no_layer": 0.198}, "r2SCAN": {"vacuum_step_hafnia_less_silica_eV": -1.529, "slab_gap_eV": 3.942, "highest_filled_state_shares": {"O": 0.95, "Si": 0.0, "Hf": 0.05, "Sc": 0.01, "Al": 0.0}, "lowest_empty_state_shares": {"O": 0.25, "Si": 0.01, "Hf": 0.09, "Sc": 0.65, "Al": 0.0}, "threshold_shift_V": -0.146, "largest_force_left_eV_per_angstrom": 0.117, "dopants": {"Al": {"effective_coordination_number": 3.92, "oxygen_bond_angstrom": 1.745, "share_of_its_oxygens_on_Si": 0.75, "share_of_its_oxygens_on_Hf": 0.38}, "Sc": {"effective_coordination_number": 5.01, "oxygen_bond_angstrom": 2.096, "share_of_its_oxygens_on_Si": 0.25, "share_of_its_oxygens_on_Hf": 0.79}}, "Si_O_Si_bridges": 41, "oxygens_on_one_Si": 14, "O_O_bonds": 0}, "structure_from_the_learned_potentials": {"cell_angstrom": [10.5, 10.5, 29.0], "elements": "O O O Si O O O Si Si Si O O O O Si O O O O O O O O O O Si Si O O O Si Si O Si O O Si O O O Si Si Si O Si O O Si O O O O O O O O Si O Si O O Si Si O Si O Si Si O Si O O O Hf O O Hf O O Hf O O O Hf O O Hf Hf Hf O O Hf Hf O O O Hf Hf O O O O O O O Hf O Hf Hf Hf O O O O O O O Hf O O Hf O O Hf O Hf O O O Hf Hf O Hf O O O O O O O O Hf Hf O O O O O O Sc Sc Sc Sc Al O O O Al O O Sc Sc O O", "tags": "10011101101011011000001010011010111000100000101001110010001011000011011122122111111212222111221121222212211112121222111122112111111121211222212111111111111111111111", "positions_angstrom": [[8.804, 10.48, 12.392], [8.244, 7.063, 5.288], [1.873, 1.411, 7.107], [3.459, 5.528, 11.112], [4.751, 3.839, 18.072], [2.43, 6.435, 10.285], [1.326, 9.439, 7.376], [6.487, 6.425, 10.645], [10.007, 2.759, 9.745], [7.905, 9.722, 8.583], [6.97, 3.811, 12.582], [9.821, 8.393, 6.566], [5.036, 5.734, 10.903], [3.002, 5.813, 12.654], [4.308, 3.884, 6.496], [2.863, 1.138, 11.58], [5.532, 3.027, 10.515], [9.495, 9.501, 8.913], [7.973, 9.884, 5.372], [5.726, 4.216, 5.773], [7.394, 2.097, 5.64], [3.8, 10.243, 7.601], [1.659, 3.286, 12.912], [7.485, 3.846, 7.689], [7.272, 5.802, 9.381], [7.238, 3.66, 6.076], [0.405, 1.994, 6.856], [1.006, 2.693, 10.364], [4.412, 3.551, 12.996], [1.698, 5.361, 7.843], [6.117, 9.363, 10.927], [2.68, 9.256, 8.224], [3.204, 4.04, 10.486], [3.142, 10.068, 11.126], [9.134, 2.075, 10.953], [7.784, 0.582, 7.702], [1.443, 4.853, 6.312], [3.001, 4.612, 5.802], [5.814, 1.43, 12.669], [8.394, 4.509, 5.298], [8.338, 4.94, 8.547], [3.43, 1.327, 7.496], [1.965, 6.646, 8.782], [0.536, 7.417, 8.839], [7.907, 9.588, 13.354], [4.382, 4.26, 8.1], [9.394, 4.239, 9.559], [0.031, 8.687, 7.969], [7.431, 8.528, 7.544], [2.357, 9.745, 9.743], [4.72, 10.101, 10.818], [6.519, 9.283, 12.537], [0.649, 3.451, 6.219], [0.347, 5.81, 5.509], [7.201, 10.08, 9.978], [4.195, 2.248, 6.409], [9.213, 5.822, 5.824], [9.158, 5.789, 7.451], [5.679, 2.978, 12.174], [9.852, 1.128, 5.976], [5.938, 8.596, 15.446], [1.626, 2.146, 11.736], [8.248, 0.815, 6.148], [3.086, 7.684, 8.163], [8.273, 8.459, 6.129], [10.147, 2.132, 8.252], [5.5, 6.989, 15.493], [4.306, 3.333, 9.497], [3.798, 1.894, 8.969], [9.427, 1.453, 12.428], [2.794, 8.949, 12.216], [6.019, 7.915, 10.265], [9.147, 0.988, 21.436], [5.224, 9.824, 22.137], [5.995, 6.431, 16.958], [3.95, 2.682, 23.335], [5.423, 6.145, 21.825], [9.205, 2.278, 13.806], [9.516, 7.818, 21.04], [3.299, 4.542, 19.178], [2.72, 2.407, 19.356], [8.698, 8.354, 13.967], [5.01, 9.69, 20.012], [2.843, 7.708, 23.081], [2.225, 4.399, 15.131], [1.055, 4.358, 21.642], [5.317, 2.612, 21.794], [7.777, 0.945, 22.973], [0.385, 6.354, 21.624], [7.412, 6.459, 11.938], [4.906, 0.906, 18.17], [0.662, 9.488, 17.91], [2.603, 4.361, 22.944], [3.404, 9.662, 23.53], [8.914, 3.866, 21.143], [10.053, 9.92, 19.404], [10.484, 2.556, 21.902], [3.382, 0.497, 19.316], [6.022, 8.093, 22.626], [6.872, 5.932, 23.322], [3.809, 4.265, 21.299], [6.337, 4.33, 21.418], [6.533, 5.999, 14.64], [8.737, 9.466, 22.935], [1.148, 8.303, 22.172], [1.74, 5.805, 16.521], [0.527, 2.087, 15.659], [8.195, 5.324, 16.131], [8.632, 3.356, 19.195], [7.998, 7.567, 22.496], [8.058, 5.171, 18.399], [9.146, 2.615, 23.454], [7.478, 0.022, 14.664], [1.472, 2.691, 23.507], [1.573, 6.116, 23.386], [1.127, 0.699, 21.966], [0.047, 2.622, 19.765], [6.734, 6.689, 18.839], [9.652, 9.811, 16.406], [8.573, 7.328, 16.433], [10.234, 9.795, 21.373], [3.876, 7.735, 21.423], [3.152, 6.266, 17.861], [5.335, 0.483, 14.29], [6.16, 0.002, 23.712], [5.911, 2.502, 17.264], [2.3, 9.246, 19.206], [9.465, 2.308, 17.651], [1.067, 6.657, 14.571], [10.228, 7.969, 15.226], [0.977, 2.422, 17.969], [3.42, 0.153, 14.395], [7.909, 4.258, 22.82], [4.955, 6.169, 19.676], [6.44, 0.884, 21.408], [1.91, 6.246, 20.175], [8.906, 5.071, 14.212], [6.67, 2.697, 23.303], [9.302, 5.991, 22.832], [3.826, 0.886, 21.459], [4.028, 5.973, 23.344], [7.606, 9.181, 16.496], [2.702, 1.081, 23.105], [6.986, 2.295, 19.179], [1.698, 4.258, 17.891], [0.827, 7.668, 17.044], [3.929, 6.968, 15.089], [0.565, 1.107, 12.504], [1.839, 0.61, 17.618], [1.573, 0.63, 14.479], [2.588, 7.769, 13.762], [6.561, 0.155, 19.142], [3.241, 7.504, 19.499], [3.009, 4.286, 13.582], [7.164, 6.868, 20.787], [7.543, 3.358, 16.298], [7.311, 0.593, 17.17], [7.448, 5.32, 13.226], [1.119, 9.252, 14.57], [5.243, 1.92, 15.52], [8.792, 1.617, 15.892], [0.15, 3.866, 14.572], [10.231, 4.956, 16.312], [7.056, 8.691, 18.395]]}, "structure_after_r2SCAN": {"cell_angstrom": [10.5, 10.5, 29.0], "elements": "O O O Si O O O Si Si Si O O O O Si O O O O O O O O O O Si Si O O O Si Si O Si O O Si O O O Si Si Si O Si O O Si O O O O O O O O Si O Si O O Si Si O Si O Si Si O Si O O O Hf O O Hf O O Hf O O O Hf O O Hf Hf Hf O O Hf Hf O O O Hf Hf O O O O O O O Hf O Hf Hf Hf O O O O O O O Hf O O Hf O O Hf O Hf O O O Hf Hf O Hf O O O O O O O O Hf Hf O O O O O O Sc Sc Sc Sc Al O O O Al O O Sc Sc O O", "tags": "10011101101011011000001010011010111000100000101001110010001011000011011122122111111212222111221121222212211112121222111122112111111121211222212111111111111111111111", "positions_angstrom": [[8.84, 10.32, 12.284], [8.244, 7.063, 5.288], [1.873, 1.411, 7.107], [3.474, 5.471, 11.076], [4.833, 3.541, 17.966], [2.44, 6.392, 10.274], [1.326, 9.439, 7.376], [6.496, 6.381, 10.618], [10.004, 2.739, 9.739], [7.905, 9.722, 8.583], [7.101, 3.664, 12.457], [9.821, 8.393, 6.566], [5.047, 5.699, 10.885], [3.017, 5.685, 12.617], [4.308, 3.884, 6.496], [2.887, 1.037, 11.592], [5.584, 3.002, 10.448], [9.495, 9.501, 8.913], [7.973, 9.884, 5.372], [5.726, 4.216, 5.773], [7.394, 2.097, 5.64], [3.8, 10.243, 7.601], [1.729, 3.148, 12.872], [7.485, 3.846, 7.689], [7.248, 5.81, 9.32], [7.238, 3.66, 6.076], [0.405, 1.994, 6.856], [1.008, 2.658, 10.353], [4.522, 3.475, 12.947], [1.698, 5.361, 7.843], [6.12, 9.32, 10.89], [2.68, 9.256, 8.224], [3.226, 3.987, 10.469], [3.165, 9.978, 11.11], [9.145, 1.988, 10.91], [7.784, 0.582, 7.702], [1.443, 4.853, 6.312], [3.001, 4.612, 5.802], [5.869, 1.326, 12.558], [8.394, 4.509, 5.298], [8.338, 4.94, 8.547], [3.43, 1.327, 7.496], [1.965, 6.646, 8.782], [0.536, 7.417, 8.839], [7.977, 9.402, 13.259], [4.382, 4.26, 8.1], [9.376, 4.222, 9.575], [0.031, 8.687, 7.969], [7.431, 8.528, 7.544], [2.336, 9.72, 9.744], [4.727, 10.05, 10.756], [6.528, 9.187, 12.497], [0.649, 3.451, 6.219], [0.347, 5.81, 5.509], [7.201, 10.061, 9.975], [4.195, 2.248, 6.409], [9.213, 5.822, 5.824], [9.158, 5.789, 7.451], [5.762, 2.887, 12.096], [9.852, 1.128, 5.976], [6.064, 8.325, 15.324], [1.641, 2.039, 11.688], [8.248, 0.815, 6.148], [3.086, 7.684, 8.163], [8.273, 8.459, 6.129], [10.147, 2.132, 8.252], [5.6, 6.736, 15.363], [4.335, 3.317, 9.473], [3.798, 1.894, 8.969], [9.443, 1.3, 12.351], [2.887, 8.827, 12.18], [6.032, 7.871, 10.25], [9.161, 0.638, 21.299], [5.238, 9.475, 22.0], [6.077, 6.144, 16.821], [3.964, 2.332, 23.197], [5.437, 5.796, 21.687], [9.23, 2.071, 13.756], [9.529, 7.476, 20.9], [3.365, 4.235, 19.061], [2.789, 2.094, 19.221], [8.786, 8.148, 13.799], [5.03, 9.341, 19.857], [2.857, 7.358, 22.944], [2.312, 4.177, 15.079], [1.069, 4.008, 21.504], [5.331, 2.262, 21.657], [7.791, 0.596, 22.835], [0.4, 6.005, 21.487], [7.465, 6.353, 11.875], [4.969, 0.628, 18.077], [0.699, 9.213, 17.785], [2.617, 4.011, 22.807], [3.418, 9.313, 23.392], [8.93, 3.515, 21.001], [10.068, 9.596, 19.267], [10.499, 2.206, 21.764], [3.422, 0.173, 19.18], [6.036, 7.744, 22.489], [6.886, 5.583, 23.184], [3.823, 3.916, 21.162], [6.351, 3.981, 21.28], [6.624, 5.746, 14.518], [8.751, 9.117, 22.798], [1.163, 7.953, 22.034], [1.756, 5.542, 16.461], [0.636, 1.833, 15.539], [8.247, 5.063, 16.025], [8.706, 3.048, 19.034], [8.012, 7.217, 22.359], [8.124, 4.901, 18.287], [9.16, 2.265, 23.317], [7.563, -0.191, 14.579], [1.486, 2.341, 23.369], [1.587, 5.767, 23.248], [1.141, 0.35, 21.829], [0.111, 2.304, 19.637], [6.767, 6.38, 18.724], [9.712, 9.567, 16.267], [8.666, 7.069, 16.286], [10.248, 9.446, 21.236], [3.891, 7.386, 21.286], [3.214, 5.984, 17.732], [5.438, 0.298, 14.145], [6.175, -0.348, 23.575], [5.993, 2.205, 17.169], [2.311, 8.938, 19.093], [9.562, 1.952, 17.537], [1.149, 6.417, 14.491], [10.294, 7.727, 15.082], [1.062, 2.126, 17.847], [3.534, -0.04, 14.346], [7.923, 3.909, 22.682], [4.982, 5.831, 19.545], [6.454, 0.534, 21.27], [1.941, 5.918, 20.046], [9.017, 4.888, 14.106], [6.685, 2.348, 23.165], [9.316, 5.642, 22.695], [3.841, 0.536, 21.321], [4.042, 5.624, 23.206], [7.682, 8.907, 16.402], [2.716, 0.732, 22.968], [7.08, 1.979, 19.074], [1.751, 3.973, 17.796], [0.865, 7.411, 16.919], [4.038, 6.746, 14.953], [0.582, 0.975, 12.412], [1.911, 0.307, 17.484], [1.679, 0.4, 14.369], [2.663, 7.576, 13.697], [6.611, -0.165, 19.028], [3.265, 7.2, 19.365], [3.086, 4.15, 13.53], [7.188, 6.519, 20.656], [7.651, 3.087, 16.255], [7.362, 0.307, 17.078], [7.57, 5.166, 13.113], [1.208, 9.019, 14.465], [5.371, 1.716, 15.387], [8.872, 1.325, 15.79], [0.228, 3.632, 14.497], [10.276, 4.656, 16.238], [7.119, 8.382, 18.28]]}, "run_times": ["melt and quench of 2 cells with the learned potential PET-MAD, 64 runs (164 atoms): 2,057 to 5,938 s each on 4 vCPUs (AMD EPYC, Intel Xeon).", "r²SCAN relaxation, 128 runs (164 atoms): 103 to 852 s each on 16 vCPUs (AMD EPYC, Intel Xeon).", "HSE06 single point, 4 runs (164 atoms): 403 to 654 s each on 16 vCPUs (AMD EPYC)."]}